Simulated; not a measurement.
{"formula": "Sb6O13", "space_group": "Imm2", "property": "Bader charges", "method": {"name": "r²SCAN, with Bader's analysis of the density", "program": "our DFT code", "known_error": "In our tests on over 100 crystals, our DFT code's and VASP's mean charges of an element differed by 0.01 e in the median, and by about 0.3 e at most, in perchlorates, where our DFT code's match a calculation with all the electrons."}, "notes": ["Sites are numbered by element in the order of the structure's list, and are given only where an element's atoms differ by 0.05 e or more.", "A Bader charge is not an oxidation state: in a salt it's usually smaller, and in an alloy it also counts how the atoms share the space.", "Our own script averages the atoms' charges, and gives any maximum of the density on a bond between two like atoms of a non-metal or metalloid to those atoms.", "The values leave out spin–orbit coupling.", "The remaining notes are on the crystal's structure and ground state.", "The gap in r²SCAN is typically 20 to 30% too narrow, by our tests."], "values": {"mean_charges_e": {"Sb": 2.77, "O": -1.28}, "charges_of_unlike_sites_e": {"Sb1": 2.03, "Sb2": 3.13, "Sb3": 3.14, "O1": -1.32, "O2": -1.26, "O3": -1.2, "O4": -1.32, "O5": -1.25, "O6": -1.28, "O7": -1.28}, "mean_basin_volumes_Å3": {"Sb": 12.4, "O": 14.6}}, "structure": {"cell": {"a": 7.235, "b": 7.259, "c": 10.422}, "sites": [["Sb", "4c", 0.2349, 0, 0], ["Sb", "4c", 0.25, 0, 0.4875], ["Sb", "4d", 0, 0.2528, 0.2416], ["O", "2a", 0, 0, 0.1686], ["O", "2a", 0, 0, 0.5546], ["O", "2a", 0, 0, 0.9115], ["O", "2b", 0, 0.5, 0.3063], ["O", "2b", 0, 0.5, 0.9224], ["O", "8e", 0.1908, 0.2884, 0.1069], ["O", "8e", 0.1959, 0.2081, 0.3678]], "relaxed_in": "r²SCAN", "starting_structure": "a calculated one from the Materials Project"}, "ground_state": {"method": "r²SCAN", "program": "our DFT code", "energy_above_hull_meV_per_atom": 55, "magnetic_order": "none"}, "notes_on_the_results": {"notes": ["The basins leave out 4% of the cell, where the density is under 0.001 electrons per bohr³."]}, "run_times": {"this_property": ["Our DFT code, r²SCAN single point with Bader charges (19 atoms, 5×5×5 k-mesh): 23 s on 4 vCPUs (AMD EPYC)."]}}